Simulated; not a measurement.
{"formula": "Pr2Pd3Ge5", "space_group": "Ibam", "property": "Bader charges", "method": {"name": "r²SCAN, with Bader's analysis of the density", "program": "our DFT code", "known_error": "In our tests on ten compounds of lanthanides with 4f in the core, our DFT code's charge on the lanthanide was 0.03 to 0.08 e higher than VASP's, and no other element's differed by more."}, "notes": ["Sites are numbered by element in the order of the structure's list, and are given only where an element's atoms differ by 0.05 e or more.", "A Bader charge is not an oxidation state: in a salt it's usually smaller, and in an alloy it also counts how the atoms share the space.", "Our own script averages the atoms' charges, and gives any maximum of the density on a bond between two like atoms of a non-metal or metalloid to those atoms.", "Electrons between the atoms, as in an electride, count as an atom's unless the density has a maximum there.", "The remaining notes are on the crystal's structure and ground state.", "Pr is calculated as trivalent, with its 4f electrons held in the core, so their moment and levels are left out. Its PAW file is pslibrary's, regenerated with an added f projector that was set by agreement with VASP."], "values": {"mean_charges_e": {"Pr": 1.57, "Pd": -0.74, "Ge": -0.19}, "charges_of_unlike_sites_e": {"Pd1": -0.57, "Pd2": -0.82, "Ge1": -0.15, "Ge2": -0.14, "Ge3": -0.25}, "mean_basin_volumes_Å3": {"Pr": 20.6, "Pd": 19.7, "Ge": 18.4}}, "structure": {"cell": {"a": 10.199, "b": 12.123, "c": 6.225}, "sites": [["Pr", "8j", 0.2331, 0.3706, 0], ["Pd", "4a", 0, 0, 0.25], ["Pd", "8j", 0.1084, 0.6394, 0], ["Ge", "4b", 0.5, 0, 0.25], ["Ge", "8g", 0, 0.2258, 0.25], ["Ge", "8j", 0.154, 0.1072, 0]], "relaxed_in": "r²SCAN", "starting_structure": "a calculated one from the Open Quantum Materials Database"}, "ground_state": {"method": "r²SCAN", "program": "our DFT code", "energy_above_hull_meV_per_atom": 0, "magnetic_order_without_4f_moments": "none"}, "run_times": {"this_property": ["Our DFT code, r²SCAN single point with Bader charges (20 atoms, 256 k-points): 39 s on 16 vCPUs (AMD EPYC)."]}}